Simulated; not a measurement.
{"formula": "AuGaSe2", "space_group": "I-42m", "property": "refractive index and optical absorption", "method": {"name": "r²SCAN+rVV10 by independent particles, moved to HSE06's gap, without excitons, local fields, phonons or spin–orbit coupling", "program": "dft", "known_error": "In our tests on 54 crystals with direct gaps over 1.2 eV, it missed the refractive index measured below the gap by 3% on average, while Abbe numbers were about a quarter too high, and absorption near the edge was often only half the measured."}, "notes": ["If p, d or f levels of Au form a band edge, spin–orbit coupling mixes them, which can brighten a weak or forbidden transition, though not one that parity forbids, and can shrink the spread between polarisations.", "The onsets share the error of HSE06's gap. In our tests on 150 semiconductors to which it gave 1 to 4 eV, HSE06 missed the measured gap by 0.3 eV on average, and was up to about 1 eV too narrow in ionic ones.", "The remaining notes are on the crystal's structure and ground state.", "The gap in r²SCAN+rVV10 is typically 20 to 30% too narrow, by our tests."], "structure": {"cell": {"a": 5.609, "c": 13.138}, "sites": [["Au", "4e", 0, 0, 0.1064], ["Ga", "4d", 0, 0.5, 0.25], ["Se", "8i", 0.2023, 0.2023, 0.3616]], "relaxed_in": "r²SCAN+rVV10", "starting_structure": "a calculated one from the Open Quantum Materials Database"}, "values": {"refractive_index_at_long_wavelengths": 2.72, "electronic_permittivity": 7.42, "refractive_index_at_589_nm": 2.99, "refractive_index_at_589_nm_by_polarisation": {"across c": 3.01, "along c": 2.94}, "birefringence_at_long_wavelengths": 0.089, "birefringence_at_589_nm": 0.067, "abbe_number": null, "onset_of_direct_absorption_at_1_per_μm_eV": 2.71, "onset_above_band_gap_eV": 0.54, "onset_of_direct_absorption_at_10_per_μm_eV": 3.0, "direct_absorption_at_589_nm_per_μm": 0, "efficiency_of_an_ideal_solar_cell_0.5_μm_thick_by_direct_absorption_percent": 10.4}, "ground_state": {"method": "r²SCAN+rVV10", "program": "dft", "energy_above_hull_meV_per_atom": 84, "magnetic_order": "none"}, "notes_on_the_results": {"notes": ["Every transition is moved up by 0.62 eV, which makes the least direct gap 2.27 eV, as in HSE06. The band gap in HSE06 is 2.18 eV, and without phonons nothing is absorbed between the two.", "The transition across r²SCAN+rVV10's least direct gap, at Γ, is weak: its Kane energy 2|p|²/m is 0.52 eV, as a mean over polarisations (0.78 across c and 0.00 along c). That is summed over the 2 transitions within about 0.03 eV of the lowest. The first transition at that point whose mean Kane energy is 1 eV or more lies 0.84 eV higher.", "Direct absorption that is under 1 per μm, but can still matter in a thick piece, begins at the least direct gap of 2.27 eV.", "Some polarisation reaches 1 per μm at 2.52 eV, and at 2.78 eV all of them do, a spread of 0.26 eV. By axis, it is first reached at 2.52 eV across c and 2.78 eV along c.", "Up to 9 eV, the mean ε₂, smoothed by 0.1 eV, has peaks of 11 at 3.9 eV, 11 at 4.7 eV and 12 at 5.4 eV.", "The mean index rises by 0.2673 from 656 to 486 nm, for an Abbe number of 7.4, which doesn't count, since the crystal absorbs at or near those wavelengths.", "Sunlight (AM1.5G) offers 11.0 mA/cm² above the band gap of 2.18 eV, of which a film 500 nm thick on a mirror, with no reflection at its front, absorbs 6.1 by direct transitions. With only the radiative loss of a perfect absorber with that gap, a film's efficiency would be 10.4%.", "Spin–orbit coupling, which is left out, narrows the band gap by 0.09 eV, but hardly changes the least direct one."]}, "run_times": {"this_property": ["HSE06 single point with band energies (8 atoms, 75 k-points, bands at 7 k-points): 30 s on 16 vCPUs (AMD EPYC).", "r²SCAN+rVV10 single point with independent-particle optics (8 atoms, 75 k-points, 102 bands, k·p interpolation between the k-points): 35 s on 4 vCPUs (AMD EPYC).", "r²SCAN+rVV10 single point with independent-particle optics (8 atoms, 75 k-points, 1 k-point for the optics, 15 empty bands): 25 s on 4 vCPUs (AMD EPYC).", "Together these used 12 vCPU-minutes."]}}